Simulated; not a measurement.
{"fragment": "SiF2CH3", "formula": "SiCH3F2", "face": "δ-Ni₂Si(100)", "about": "Part of a network of reactions for the thermal atomic layer deposition of Ni2Si on itself. The slab was cut from the crystal at rev-vdW-DF2's lattice (a = 5.016, b = 3.715, c = 7.040 Å), and is 6.9 Å thick, with its lowest 44% of atoms held and Ni outermost. In rev-vdW-DF2 it had the lowest surface energy, by only 1 to 3%, of 57 endings of 9 low-index faces that aren't polar, each in its smallest cell, at chemical potentials midway between those of the film's equilibria with its two neighbouring solids. In rev-vdW-DF2's tests of this slab with Cl, CO and an adatom, a finer k-mesh than the energies' moved an energy of adsorption by up to 0.007 eV (0.5%), a wider cell (where the site was the same) by 0.009 eV (0.7%), and more held layers by 0.07 eV (5.0%), where the percentages are of those energies' mean size. The film is taken to be this form of the crystal, though it may grow in another, or be amorphous.", "method": "Plane-wave PAW DFT. rev-vdW-DF2 made the structures and vibrations, from starts that learned potentials proposed, and r²SCAN+rVV10, optB88-vdW and RPBE are single points on those structures. optB88-vdW is close kin to rev-vdW-DF2, so their agreement shows little, and RPBE has no dispersion, so it binds large fragments too weakly. A star marks what is adsorbed. Each fragment is alone in its cell on a clean face, where a film that grows is crowded and rough. Energies are electronic, with no zero-point energy unless they say so. The slab is Ni48Si24, with its lowest 32 atoms held, in a cell of 1.05 nm² by 25 Å, with a dipole correction. Its k-mesh is 2×2 shifted for structures and 3×3 for energies, which are extrapolated from a Gaussian smearing of 0.2 eV. Each energy had a search for lower electronic states. rev-vdW-DF2's also tested for a magnet, and the other methods have spin only where it found one. Free molecules and solids were relaxed in rev-vdW-DF2 too, in cells and meshes of their own, and each method has one cutoff for them and the slab. Atoms count as bonded within 1.22 times the sum of their covalent radii plus 0.1 Å, and hollows of different stacking aren't told apart. Wavenumbers are with the slab held still, so by the reduced mass the stretch of a bond to one of its atoms is too low, by up to about half where that atom is much the lighter.", "search": "The learned potential PET-MAD relaxed 112 starts, which were made by docking it at random sites. It then tried 64 changes to the lowest. Another learned potential relaxed 144 more starts. DFT relaxed 5 of the proposed structures.", "known_errors": ["Against 9 binding energies of H, O and small molecules on Ru, Rh and Ir, derived from measurements, the mean absolute error was 0.33 eV (29% of the mean size) in rev-vdW-DF2, 0.49 (43%) in r²SCAN+rVV10, 0.33 (29%) in optB88-vdW and 0.29 (25%) in RPBE. In rev-vdW-DF2, all of them were too strong. RPBE's error is mostly that of NH₃ and two alkanes, which it binds too weakly or not at all. In rev-vdW-DF2, 7 differences between them of over 0.2 eV (0.61 on average) were 25% off, and 100% had the right sign. So rev-vdW-DF2 missed our pass mark (0.2 eV and 25%, with differences under 50% off and 85% right in sign). Trends between faces are barely tested. No measured case had a halogen, a precursor or a large ligand, or was on Mo or a compound.", "A random 75 early fragments were searched again, about three times as hard and from another seed. In rev-vdW-DF2 that found a state over 0.1 eV lower (3% of a mean formation energy) in 6 of them, by at most 0.8 eV. The larger ones among them had had about 50 to 65 starts on PET-MAD, where later ones have 112."], "first_starts_that_became_something_else_on_PET-MAD": {"SiFCH3* + F*": 1}, "formation_energy_eV": {"reaction": "CH4(g) + SiH4(g) + 2 HF(g) → SiF2CH3* + 3.5 H2(g)", "rev-vdW-DF2": -3.35, "r²SCAN+rVV10": -3.7, "optB88-vdW": -3.4, "RPBE": -2.34, "range": "1.36 eV, 43% of their mean size (0.35 eV without RPBE)", "signs": "agree"}, "in_rev-vdW-DF2": {"bonded": "C to 1 Ni; Si to 2 Ni", "bonds_to_the_slab_Å": {"C1–Ni(s)": [2.3], "Si5–Ni(s)": [2.25, 2.49]}, "own_bonds_Å": {"C1–H2": 1.13, "C1–H3": 1.1, "C1–H4": 1.1, "C1–Si5": 1.91, "Si5–F6": 1.62, "Si5–F7": 1.62}, "bader_charge_e": 0.05, "bader_charges_e": {"C1": -0.74, "H2": 0.0, "H3": 0.06, "H4": 0.06, "Si5": 2.4, "F6": -0.86, "F7": -0.86}, "work_function_eV": {"clean": 4.95, "with_it": 5.04}, "d_band_centre_of_the_bonded_atoms_when_clean_eV": -1.48, "largest_move_of_a_slab_atom_Å": 0.14, "wavenumbers_cm-1": "36 51 59 150 163 209 236 250 294 368 611 718 757 799 845 1288 1311 1424 2635 2970 3042", "poses_and_their_eV_above_it_on_the_structures_mesh": [["C to 1 Ni; Si to 2 Ni", 0.0], ["Si to 2 Ni", 0.0], ["Si to 1 Ni; F to 1 Ni", 0.07], ["C to 1 Ni; Si to 3 Ni; F to 1 Ni", 0.33]], "structure_Å": "C1 0.00 0.00 2.40; H2 -0.66 -0.70 1.81; H3 0.60 -0.68 3.03; H4 -0.72 0.56 3.02; Si5 1.21 1.27 1.64; F6 0.77 2.67 2.34; F7 2.63 0.91 2.34; Ni(s) -0.14 -0.16 0.12; Ni(s) 1.54 1.62 -0.56"}, "run_times": ["a search for a fragment's poses with the learned potential PET-MAD (79 atoms): 567 s on 16 vCPUs (AMD EPYC).", "relaxations with a learned potential, and not DFT (79 atoms): 21 s on one shared H100.", "rev-vdW-DF2 relaxation of a slab, 6 runs (72 to 79 atoms): 23 to 766 s each on 16 vCPUs (AMD EPYC, Intel Xeon).", "rev-vdW-DF2 single point on a slab, with a search for lower electronic states, 4 runs (72 to 79 atoms): 17 to 367 s each on 16 vCPUs (AMD EPYC).", "r²SCAN+rVV10 single point on a slab, with a search for lower electronic states, 2 runs (72 to 79 atoms): 100 to 192 s each on 16 vCPUs (AMD EPYC).", "optB88-vdW single point on a slab, with a search for lower electronic states, 2 runs (72 to 79 atoms): 37 to 430 s each on 16 vCPUs (AMD EPYC, Intel Xeon).", "RPBE single point on a slab, with a search for lower electronic states, 2 runs (72 to 79 atoms): 30 to 42 s each on 16 vCPUs (AMD EPYC).", "rev-vdW-DF2 force constants of an adsorbate by finite differences in the DFT code, 2 runs (79 atoms): 385 to 459 s each on 16 vCPUs (AMD EPYC, Intel Xeon)."]}